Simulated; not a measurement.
{"formula": "EuIn2Se2S2", "space_group": "Cccm", "property": "magnetic ground state among collinear orders", "method": {"name": "r²SCAN+rVV10", "program": "dft", "known_error": "On compounds whose moments are Eu's in our tests, it told rightly whether a magnet has a net moment or is an antiferromagnet in 40 of 65, gave a net moment to 25 of the 51 antiferromagnets, and gave moments to all 6 that have no magnetic order. Its competing phases and elements may have used any of our builds. Put on one zero, their energies agreed within 0.13 meV per atom in nine of ten, but about one magnetic run in fifty ended in another state."}, "notes": ["The moments are spins alone, and a site's is that within a sphere whose radius is about 0.4 of its atom's shortest bond.", "r²SCAN can make the volume of a compound of divalent Eu 5% too small.", "r²SCAN puts europium's filled 4f states too high, so the real gap may be much wider than r²SCAN's."], "caution": "Some of these results are doubtful; see the notes after them.", "structure": {"cell": {"a": 6.675, "b": 10.453, "c": 10.636}, "sites": [["Eu", "4a", 0, 0, 0.25], ["In", "8l", 0.0025, 0.2792, 0], ["Se", "8k", 0.25, 0.25, 0.3154], ["S", "8l", 0.2123, 0.0732, 0]], "relaxed_in": "r²SCAN+rVV10", "starting_structure": "a calculated one, made by putting other elements into a structure from the Materials Project or the Crystallography Open Database and relaxing it with the learned potential PET-OMat"}, "values": {"magnetic_order": "antiferromagnetic", "kind_of_order_is_decided_in_this_method": true, "net_moment_μB_per_formula_unit": 0.0, "site_moments_μB": {"Eu": [6.87, -6.87]}, "list_of_orders": [{"order": "the ground state's order (spins opposed in all of the Eu–Eu pairs at 5.32 Å and all at 6.20 Å)", "energy_meV_per_magnetic_atom": -1.4}, {"order": "spins opposed in half of the Eu–Eu pairs at 5.32 Å and all at 6.20 Å", "energy_meV_per_magnetic_atom": -1.3}, {"order": "spins opposed in none of the Eu–Eu pairs at 5.32 Å and all at 6.20 Å", "energy_meV_per_magnetic_atom": -1.1}, {"order": "spins opposed in all of the Eu–Eu pairs at 5.32 Å and half at 6.20 Å", "energy_meV_per_magnetic_atom": -0.8}, {"order": "parallel spins", "energy_meV_per_magnetic_atom": 0}]}, "ground_state": {"method": "r²SCAN+rVV10", "program": "dft", "energy_above_hull_meV_per_atom": 10}, "notes_on_the_results": {"notes": ["By their coarse meshes of k-points, the list's energies can be several meV off.", "Spins are opposed in all of the Eu–Eu pairs at 5.32 Å and in all at 6.20 Å. The spins form alternating (011) layers, 3.7 Å apart. The pairs that Se bridges at over 140° are Eu–Se–Eu at 6.20 Å (155°), all opposed.", "This is the lowest state found from nine collinear starts. The list's distances and energies, per Eu, are from rougher runs with fewer k-points, on the structure relaxed from parallel spins. With the full k-points, and relaxed only where that promised a gain, this state lies 1.3 meV per Eu below parallel spins. Relaxing this order promised next to no gain, so its structure is the one to which the parallel start relaxed. The list leaves out further states, from −0.7 up."]}}